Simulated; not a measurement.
{"formula": "Li4AlRh3O8", "space_group": "R-3m", "property": "relaxed structure and formation energy", "method": {"name": "r²SCAN", "program": "dft", "known_error": "On oxides and halides in our tests, it missed measured formation enthalpies by 0.07 eV per atom and volumes by 1% on average. Its competing phases and elements may have used any of our builds. Put on one zero, their energies agreed within 0.13 meV per atom in nine of ten, but about one magnetic run in fifty ended in another state."}, "notes": ["A learned potential took the relaxation's first steps, and DFT finished it. No distortion of lower symmetry was looked for, except any that an order of spins or orbitals brings, so the crystal may be unstable against one.", "The hull is built from a list of measured and predicted phases of these elements, in the same method. Most of those were relaxed by a learned potential and then loosely by DFT, which in a few left the potential's cell as it was.", "In our tests the cohesive energies of 22 transition metals missed by 0.4 eV per atom on average, and a compound carries its elements' errors in proportion.", "A label such as Li1 counts that element's sites, in the structure's order.", "The formation energy is relative to bcc Li, fcc Al, fcc Rh and O₂ molecules.", "Our list of phases has no other structure of this formula, so none was compared.", "In our tests on compounds of Rh, Ir, Pd, Pt or Au with oxygen or a halogen, the gap in r²SCAN was typically 30 to 50% narrower than HSE06's, which may itself be too wide."], "caution": "Some of these results are doubtful; see the notes after them.", "values": {"formation_energy_eV_per_atom": -1.806, "energy_above_hull_meV_per_atom": 5, "cohesive_energy_eV_per_atom": 4.87, "band_gap_eV": 1.85, "density_g_per_cm3": 5.62, "volume_Å3_per_atom": 9.07, "magnetic_order": "none", "dimensions_of_bonding": 3, "is_polar": false, "nearest_neighbours_Å": {"Al–O": 1.93, "Rh–O": 2.04, "Li–O": 2.12}, "neighbours": {"Li1": "6 O at 2.24 Å [LiO₆ octahedron]", "Li2": "6 O (4 at 2.12 and 2 at 2.13 Å) [LiO₆ octahedron, angles 83 to 97°]", "Al": "6 O at 1.93 Å [AlO₆ octahedron]", "Rh": "6 O (2 at 2.04 and 4 at 2.07 Å) [RhO₆ octahedron, angles 80 to 100°]", "O1": "3 Rh at 2.04 Å and 3 Li at 2.13 Å", "O2": "1 Al at 1.93 Å, 2 Rh at 2.07 Å and 3 Li (2 at 2.12 and 1 at 2.24 Å)"}, "shortest_distances_of_other_pairs_Å": {"Li–Al": 2.92, "Li–Rh": 2.92, "Li–Li": 2.98, "Al–Rh": 2.98, "Rh–Rh": 2.98}, "lowest_mixture_of_other_formulas": [{"formula": "LiRhO2", "space_group": "R-3m", "share_of_atoms": 0.75, "formation_energy_eV_per_atom": -1.425, "structure_is_from": "the Materials Project"}, {"formula": "LiAlO2", "space_group": "R-3m", "share_of_atoms": 0.25, "formation_energy_eV_per_atom": -2.968, "structure_is_from": "the Materials Project"}], "energy_above_that_mixture_meV_per_atom": 5}, "structure": {"cell": {"a": 5.952, "c": 14.189}, "sites": [["Li", "3a", 0, 0, 0], ["Li", "9e", 0.5, 0, 0], ["Al", "3b", 0, 0, 0.5], ["Rh", "9d", 0.5, 0, 0.5], ["O", "6c", 0, 0, 0.2441], ["O", "18h", 0.1564, 0.8436, 0.5747]], "relaxed_in": "r²SCAN", "before_relaxation": {"source": "a calculated one from the Alexandria database", "space_group": "R-3m", "cell": {"a": 6.044, "c": 14.362}, "sites": [["Li", "3a", 0, 0, 0], ["Li", "9e", 0.5, 0, 0], ["Al", "3b", 0, 0, 0.5], ["Rh", "9d", 0.5, 0, 0.5], ["O", "6c", 0, 0, 0.2431], ["O", "18h", 0.156, 0.844, 0.5745]]}}, "notes_on_the_results": {"notes": ["Through its 6 O, Li1 shares edges with 6 Li and 6 Rh, and corners with 6 Al. Through its 6 O, Li2 shares edges with 6 Li, 2 Al and 4 Rh, and corners with 6 Rh. Through its 6 O, Al shares edges with 6 Li and 6 Rh, and corners with 6 Li. Through its 6 O, Rh shares edges with 6 Li, 2 Al and 4 Rh, and corners with 6 Li.", "No moments survive from a start with parallel spins.", "Whether the band gap is direct is left open, since the calculated cell is nearly 4 copies of a smaller one, whose bands it folds together."]}, "run_times": {"relaxation_and_ground_state": ["The learned potential PET-MAD, first guess at the structure, which DFT may not use (16 atoms): 16 s on 4 vCPUs (Intel Xeon).", "r²SCAN single point, 2 runs (16 atoms): 12 s (4×4×4 k-mesh, spin-polarised) and 14 s (7×7×7 k-mesh) on 4 vCPUs (Intel Xeon).", "r²SCAN relaxation (16 atoms, 4×4×4 k-mesh, 5 steps): 15 s on 4 vCPUs (Intel Xeon).", "r²SCAN single point with band energies, 3 runs (16 atoms, 4×4×4 k-mesh): from 4 s (bands at 28 k-points) to 17 s (bands at 62 k-points) on 4 vCPUs, summing to 36 s.", "Together these used 6.2 vCPU-minutes."]}}